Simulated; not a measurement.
{"formula": "ReTeSeCl4", "space_group": "I-4", "property": "orbital make-up of the electronic states", "method": {"name": "r²SCAN+rVV10, with Löwdin's projections of the states", "program": "our DFT code", "known_error": "In our tests on 61 crystals, our DFT code and VASP agreed within 0.05 eV on a centre and 1 point on a share nine times in ten, but another choice of orbitals often changes a share by 10 to 60% of itself, and typically moves a centre by 0.1 eV, or by 0.3 for an early metal's d and 0.7 for a metal's p."}, "notes": ["Our DFT code projects the states on free atoms' orbitals, made orthogonal by Löwdin's method, and our own script averages over energy, so counts and shares are approximate.", "A shell's centre is the mean energy of the middle 80% of its filled states, over all its element's atoms, and its marks are the means around their 10% and 90% points. Its count includes its share of the bonds, so a formally empty shell has one too.", "The shares of the highest filled and the lowest empty state are means over any states that are degenerate with them. Those within 0.3 eV can differ, since a flatter band nearby can outweigh that state.", "The rest of the states lies in shells that aren't named, such as most elements' outer s, or in no orbital, as between the atoms. Most metals' empty p shells aren't projected on, so their neighbours' counts and shares take in part of that weight.", "These states are calculated without spin–orbit coupling, which would split Re 5d, Se 4p and Te 5p.", "The remaining notes are on the crystal's structure and ground state.", "In a crystal of molecules, the gap in r²SCAN+rVV10 was typically 35 to 45% narrower than by G₀W₀ in our tests.", "With spin–orbit coupling a gap in r²SCAN+rVV10 is usually too narrow, so it needn't be nearer the real one than the gap without."], "caution": "The crystal's structure or ground state is in some doubt; see the notes after the results.", "structure": {"cell": {"a": 10.791, "c": 13.295}, "sites": [["Re", "8g", 0.0304, 0.1222, 0.075], ["Te", "8g", 0.2005, 0.2954, 0.1327], ["Se", "8g", 0.0451, 0.1799, 0.899], ["Cl", "8g", 0.0569, 0.6669, 0.0926], ["Cl", "8g", 0.0534, 0.1459, 0.2591], ["Cl", "8g", 0.1138, 0.7807, 0.5149], ["Cl", "8g", 0.1172, 0.3177, 0.674]], "relaxed_in": "r²SCAN+rVV10", "starting_structure": "a calculated one from the Materials Project"}, "values": {"filled_shells": {"Re 5d": {"electrons_per_atom": 5.6, "centre_eV": -2.67, "lower_mark_eV": -5.4, "upper_mark_eV": -0.2}, "Te 5s": {"electrons_per_atom": 1.9, "centre_eV": -10.71, "lower_mark_eV": -15.9, "upper_mark_eV": -3.1}, "Te 5p": {"electrons_per_atom": 3.1, "centre_eV": null, "lower_mark_eV": null, "upper_mark_eV": -0.6}, "Se 4p": {"electrons_per_atom": 4.0, "centre_eV": -3.34, "lower_mark_eV": -5.5, "upper_mark_eV": -0.8}, "Cl 3p": {"electrons_per_atom": 5.4, "centre_eV": -2.43, "lower_mark_eV": -4.8, "upper_mark_eV": -0.9}}, "shares_within_0.3_eV_of_the_valence_band_top_percent": {"Re 5d": 58, "Cl 3p": 25, "Se 4p": 8, "Te 5p": 5, "the rest": 3}, "shares_within_0.3_eV_of_the_conduction_band_bottom_percent": {"Re 5d": 51, "Se 4p": 19, "Cl 3p": 14, "Te 5p": 11, "Te 5s": 1, "the rest": 4}, "shares_of_the_highest_filled_state_percent": {"Re 5d": 60, "Cl 3p": 23, "Se 4p": 8, "Te 5p": 6, "the rest": 3}, "shares_of_the_lowest_empty_state_percent": {"Re 5d": 61, "Se 4p": 15, "Te 5p": 10, "Cl 3p": 10, "Te 5s": 1, "the rest": 2}}, "ground_state": {"method": "r²SCAN+rVV10", "program": "our DFT code", "energy_above_hull_meV_per_atom": 0, "magnetic_order": "none"}, "notes_on_the_results": {"notes": ["Part of Te 5p lies far down, among the s bands, which pull its lower mark down to −10.6 eV, and can pull its centre too, which comes out at −3.84 eV, so neither is given as a value.", "Energies are from the valence-band top, and states are counted down to −12 eV, or −17 for Te 5s, Te 5p, Se 4p and Cl 3p. A shell may have gaps between its marks, so its centre is a mean and needn't be a level. Weight in a distant band can pull a mark far out, and the centre too.", "The remaining notes are on the crystal's structure and ground state.", "The ground state's band edges weren't searched for again with spin–orbit coupling, so its gap with that may be too wide."]}, "run_times": {"this_property": ["Our DFT code, r²SCAN+rVV10 single point with density of states (28 atoms, 4×4×4 k-mesh, 8×8×8 k-mesh for the density of states): 1.9 min on 16 vCPUs (AMD EPYC)."]}}